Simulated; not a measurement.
{"formula": "ScIr2SiB", "space_group": "I4mm", "property": "Bader charges", "method": {"name": "r²SCAN, with Bader's analysis of the density", "program": "our DFT code", "known_error": "In our tests on over 100 crystals, our DFT code's and VASP's mean charges of an element differed by 0.01 e in the median, and by about 0.3 e at most, in perchlorates, where our DFT code's match a calculation with all the electrons."}, "notes": ["A Bader charge is not an oxidation state: in a salt it's usually smaller, and in an alloy it also counts how the atoms share the space.", "Our own script averages the atoms' charges, and gives any maximum of the density on a bond between two like atoms of a non-metal or metalloid to those atoms.", "Electrons between the atoms, as in an electride, count as an atom's unless the density has a maximum there.", "The values leave out spin–orbit coupling."], "values": {"mean_charges_e": {"Sc": 1.68, "Ir": -1.26, "Si": 1.1, "B": -0.25}, "mean_basin_volumes_Å3": {"Sc": 10.3, "Ir": 19.6, "Si": 10.5, "B": 9.0}}, "structure": {"cell": {"a": 3.92, "c": 8.976}, "sites": [["Sc", "2a", 0, 0, 0], ["Ir", "4b", 0, 0.5, 0.2396], ["Si", "2a", 0, 0, 0.3898], ["B", "2a", 0, 0, 0.6257]], "relaxed_in": "r²SCAN", "starting_structure": "a calculated one from the Open Quantum Materials Database"}, "ground_state": {"method": "r²SCAN", "program": "our DFT code", "energy_above_hull_meV_per_atom": 34, "magnetic_order": "none"}, "run_times": {"this_property": ["Our DFT code, r²SCAN single point with Bader charges (5 atoms, 1,600 k-points): 28 s on 4 vCPUs (AMD EPYC)."]}}